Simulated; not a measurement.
{"series": "an impurity on one In site of amorphous In₃GaZn₂O₈ (at atom In39) in a stack of amorphous HfO₂ on amorphous In₃GaZn₂O₈, by its element", "what_changes": "its element", "about": "These values are gathered from the members' own records, and the series may have further members that aren't given here. A pair of members is compared in the methods that have both. The methods disagree on it if two put it in opposite orders, each by more than any stated margin, and it's otherwise too close to tell if one is within that margin. Signs are counted likewise. A percentage is null where the mean size is within the margin. Agreement between methods doesn't show that they're right.", "quantities": [{"quantity": "the formation energy of charge 0, in eV, with atoms exchanged with their elements", "methods_and_checks": ["Plane-wave PAW DFT, with waves that fade out about a cutoff of 510 eV and end at 561, the one k-point (¼, ¼, ¼) and 0.01 eV of Gaussian smearing. The meta-GGA r²SCAN and the screened hybrid HSE06 each relaxed all the atoms, at a fixed lattice. Each cell is a periodic stack of 200 to 350 atoms or so, and a charge's images are corrected for in a model of layered dielectrics. Each charge has the lowest form that a search found near that site with the charge kept at the defect. Where a level lies outside the stack's gap, one of its charges is only metastable, and may lie several eV over a form that gives its carrier to the bands. A layer's band edges are calculated apart, in the same functional on a k-mesh, and lined up by the potential at its inner atoms. They are the bulk material's, and lack a thin layer's confinement, though a monolayer's are those of the lone sheet. A crystal's have r²SCAN's shift from spin–orbit coupling, which nothing else has, and a glass's lie in the tails of its bands. Against 10 measured levels of dangling bonds at Si and SiC under SiO₂, HSE06 was 0.58 eV off on average (28% of the gap). That failed our check, as it did no better between like cases than predicting no change. On Si its +1/0 levels were on average 0.31 eV too low (28%), and its 0/−1 levels 0.13 eV too high (12%). On SiC those of a C adatom over a second-layer C, which may not be the measured centre, were 2.01 eV too high (62%). Against 46 measured levels of main-group defects in bulk crystals, placed in the middle of such stacks' channels, HSE06 gave a value for 43, and was 0.13 eV off on average (7% of the gap). That missed our marks, but beat predicting no change between like cases. Against 24 measured levels of transition metals placed likewise, HSE06 was 0.18 eV off on average (13% of the gap). That passed our check. Against 9 measured levels in insulators, which are less surely assigned, HSE06 gave a value for 7, and was 0.54 eV off on average (8% of the insulator's calculated gap), mostly too low. That missed our marks, but beat predicting no change between like cases. Against 36 measured valence offsets at insulators, HSE06 was 0.73 eV off on average (36% of their size), mostly too low. That missed our marks, but beat predicting no change between like cases. HSE06's isotropic hyperfine couplings were a median of 22% from 9 measured ones. That missed our marks, but beat predicting no change between like cases."], "members": [{"member": "Al in place of In, 0.6 Å into the amorphous In₃GaZn₂O₈ from interface 2, amorphous In₃GaZn₂O₈ over amorphous HfO₂ (at In39, which was bonded to six O)", "HSE06": -3.25, "HISS": -3.38, "r²SCAN": -2.96}, {"member": "Cu in place of In, 0.6 Å into the amorphous In₃GaZn₂O₈ from interface 2, amorphous In₃GaZn₂O₈ over amorphous HfO₂ (at In39, which was bonded to six O)", "note": "In r²SCAN the search found a lower electronic state for charge −2, whose energy is given without a relaxation of its own. In HSE06 these atoms have left their sites in the clean stack, by up to 2.3 Å: in charge +2 and +1, O70. The energies and levels of such a charge include that rearrangement. In HSE06's charge +2 and +1 the stack's own anions have bonded to each other (O70–O125), which takes two holes. A level that makes such a bond may be the stack's own, and the search reaches it beside only some defects. In HSE06's charge 0 the atoms that have moved or rebonded reach nearly or right across the cell, so that form may need its own periodic images. ", "HSE06": 3.74, "HISS": 4.28, "r²SCAN": 3.68}, {"member": "Fe in place of In, 0.7 Å into the amorphous In₃GaZn₂O₈ from interface 2, amorphous In₃GaZn₂O₈ over amorphous HfO₂ (at In39, which was bonded to six O)", "note": "In charge 0 the atoms ended in different forms in HSE06 and r²SCAN, so part of their difference is one of structure. In HSE06's charge +2 and +1 the stack has rebonded well beyond the defect, and an atom over 5 Å away has moved by over 1 Å. Its energy and levels include that rearrangement. In HSE06's charge +2 the atoms that have moved or rebonded reach nearly or right across the cell, so that form may need its own periodic images. ", "HISS": -0.02}, {"member": "Ge in place of In, 0.7 Å into the amorphous In₃GaZn₂O₈ from interface 2, amorphous In₃GaZn₂O₈ over amorphous HfO₂ (at In39, which was bonded to six O)", "HSE06": 1.74, "HISS": 1.98}, {"member": "Mg in place of In, 1.1 Å into the amorphous In₃GaZn₂O₈ from interface 2, amorphous In₃GaZn₂O₈ over amorphous HfO₂ (at In39, which was bonded to six O)", "note": "In HSE06's charge +1 the stack's own anions have bonded to each other (O61–O125), which takes two holes. A level that makes such a bond may be the stack's own, and the search reaches it beside only some defects. In a cell of twice the area, charge +1 relaxed to other bonds, which is part of its change there. In HSE06's charge 0 the atoms that have moved or rebonded reach nearly or right across the cell, so that form may need its own periodic images. ", "HSE06": -0.56, "HISS": -0.56, "r²SCAN": -0.49}, {"member": "Ti in place of In, 0.9 Å into the amorphous In₃GaZn₂O₈ from interface 2, amorphous In₃GaZn₂O₈ over amorphous HfO₂ (at In39, which was bonded to six O)", "HSE06": -3.46, "HISS": -4.01}]}, {"quantity": "the level +2/+1, in eV over the valence edge of amorphous In₃GaZn₂O₈", "methods_and_checks": ["Plane-wave PAW DFT, with waves that fade out about a cutoff of 510 eV and end at 561, the one k-point (¼, ¼, ¼) and 0.01 eV of Gaussian smearing. The meta-GGA r²SCAN and the screened hybrid HSE06 each relaxed all the atoms, at a fixed lattice. Each cell is a periodic stack of 200 to 350 atoms or so, and a charge's images are corrected for in a model of layered dielectrics. Each charge has the lowest form that a search found near that site with the charge kept at the defect. Where a level lies outside the stack's gap, one of its charges is only metastable, and may lie several eV over a form that gives its carrier to the bands. A layer's band edges are calculated apart, in the same functional on a k-mesh, and lined up by the potential at its inner atoms. They are the bulk material's, and lack a thin layer's confinement, though a monolayer's are those of the lone sheet. A crystal's have r²SCAN's shift from spin–orbit coupling, which nothing else has, and a glass's lie in the tails of its bands. Against 10 measured levels of dangling bonds at Si and SiC under SiO₂, HSE06 was 0.58 eV off on average (28% of the gap). That failed our check, as it did no better between like cases than predicting no change. On Si its +1/0 levels were on average 0.31 eV too low (28%), and its 0/−1 levels 0.13 eV too high (12%). On SiC those of a C adatom over a second-layer C, which may not be the measured centre, were 2.01 eV too high (62%). Against 46 measured levels of main-group defects in bulk crystals, placed in the middle of such stacks' channels, HSE06 gave a value for 43, and was 0.13 eV off on average (7% of the gap). That missed our marks, but beat predicting no change between like cases. Against 24 measured levels of transition metals placed likewise, HSE06 was 0.18 eV off on average (13% of the gap). That passed our check. Against 9 measured levels in insulators, which are less surely assigned, HSE06 gave a value for 7, and was 0.54 eV off on average (8% of the insulator's calculated gap), mostly too low. That missed our marks, but beat predicting no change between like cases. Against 36 measured valence offsets at insulators, HSE06 was 0.73 eV off on average (36% of their size), mostly too low. That missed our marks, but beat predicting no change between like cases. HSE06's isotropic hyperfine couplings were a median of 22% from 9 measured ones. That missed our marks, but beat predicting no change between like cases."], "members": [{"member": "Cu in place of In, 0.6 Å into the amorphous In₃GaZn₂O₈ from interface 2, amorphous In₃GaZn₂O₈ over amorphous HfO₂ (at In39, which was bonded to six O)", "note": "In r²SCAN the search found a lower electronic state for charge −2, whose energy is given without a relaxation of its own. In HSE06 these atoms have left their sites in the clean stack, by up to 2.3 Å: in charge +2 and +1, O70. The energies and levels of such a charge include that rearrangement. In HSE06's charge +2 and +1 the stack's own anions have bonded to each other (O70–O125), which takes two holes. A level that makes such a bond may be the stack's own, and the search reaches it beside only some defects. In HSE06's charge 0 the atoms that have moved or rebonded reach nearly or right across the cell, so that form may need its own periodic images. ", "HSE06": 1.05, "HISS": 1.51, "TASK": 0.13, "r²SCAN": 0.38}, {"member": "Fe in place of In, 0.7 Å into the amorphous In₃GaZn₂O₈ from interface 2, amorphous In₃GaZn₂O₈ over amorphous HfO₂ (at In39, which was bonded to six O)", "note": "In charge 0 the atoms ended in different forms in HSE06 and r²SCAN, so part of their difference is one of structure. In HSE06's charge +2 and +1 the stack has rebonded well beyond the defect, and an atom over 5 Å away has moved by over 1 Å. Its energy and levels include that rearrangement. In HSE06's charge +2 the atoms that have moved or rebonded reach nearly or right across the cell, so that form may need its own periodic images. ", "HSE06": 0.17, "HISS": 0.25, "TASK": -0.53, "r²SCAN": -0.03}, {"member": "W in place of In, 0.7 Å into the amorphous In₃GaZn₂O₈ from interface 2, amorphous In₃GaZn₂O₈ over amorphous HfO₂ (at In39, which was bonded to six O)", "note": "In HSE06 these two charges are never the lowest together. In HSE06's charge +3 the stack has rebonded well beyond the defect, and an atom over 5 Å away has moved by over 1 Å. Its energy and levels include that rearrangement. A cell of twice the area moves HSE06's energy of charge +2 by -0.31 eV, so the values aren't converged to better than that. In a cell of twice the area, charge +2 relaxed to other bonds, which is part of its change there.", "HSE06": 2.36, "HISS": 3.23, "TASK": 1.76, "r²SCAN": 1.41}], "agreement": {"margin": 0.05, "HISS against HSE06": {"on_each_member's_sign": {"agree": 3, "disagree": 0}, "on_each_pair's_order": {"agree": 3, "disagree": 0}, "mean_difference": 0.47, "mean_absolute_difference_as_percent_of_the_mean_size": 39.4, "mean_absolute_difference_in_changes_between_members_as_percent_of_their_mean_size": 36.1}, "TASK against HSE06": {"on_each_member's_sign": {"agree": 2, "disagree": 1}, "on_each_pair's_order": {"agree": 3, "disagree": 0}, "mean_difference": -0.74, "mean_absolute_difference_as_percent_of_the_mean_size": 62.0, "mean_absolute_difference_in_changes_between_members_as_percent_of_their_mean_size": 14.6}, "r²SCAN against HSE06": {"on_each_member's_sign": {"agree": 2, "disagree": 0, "too_close_to_tell": 1}, "on_each_pair's_order": {"agree": 3, "disagree": 0}, "mean_difference": -0.607, "mean_absolute_difference_as_percent_of_the_mean_size": 50.8, "mean_absolute_difference_in_changes_between_members_as_percent_of_their_mean_size": 34.2}}}, {"quantity": "the level +1/0, in eV over the valence edge of amorphous In₃GaZn₂O₈", "methods_and_checks": ["Plane-wave PAW DFT, with waves that fade out about a cutoff of 510 eV and end at 561, the one k-point (¼, ¼, ¼) and 0.01 eV of Gaussian smearing. The meta-GGA r²SCAN and the screened hybrid HSE06 each relaxed all the atoms, at a fixed lattice. Each cell is a periodic stack of 200 to 350 atoms or so, and a charge's images are corrected for in a model of layered dielectrics. Each charge has the lowest form that a search found near that site with the charge kept at the defect. Where a level lies outside the stack's gap, one of its charges is only metastable, and may lie several eV over a form that gives its carrier to the bands. A layer's band edges are calculated apart, in the same functional on a k-mesh, and lined up by the potential at its inner atoms. They are the bulk material's, and lack a thin layer's confinement, though a monolayer's are those of the lone sheet. A crystal's have r²SCAN's shift from spin–orbit coupling, which nothing else has, and a glass's lie in the tails of its bands. Against 10 measured levels of dangling bonds at Si and SiC under SiO₂, HSE06 was 0.58 eV off on average (28% of the gap). That failed our check, as it did no better between like cases than predicting no change. On Si its +1/0 levels were on average 0.31 eV too low (28%), and its 0/−1 levels 0.13 eV too high (12%). On SiC those of a C adatom over a second-layer C, which may not be the measured centre, were 2.01 eV too high (62%). Against 46 measured levels of main-group defects in bulk crystals, placed in the middle of such stacks' channels, HSE06 gave a value for 43, and was 0.13 eV off on average (7% of the gap). That missed our marks, but beat predicting no change between like cases. Against 24 measured levels of transition metals placed likewise, HSE06 was 0.18 eV off on average (13% of the gap). That passed our check. Against 9 measured levels in insulators, which are less surely assigned, HSE06 gave a value for 7, and was 0.54 eV off on average (8% of the insulator's calculated gap), mostly too low. That missed our marks, but beat predicting no change between like cases. Against 36 measured valence offsets at insulators, HSE06 was 0.73 eV off on average (36% of their size), mostly too low. That missed our marks, but beat predicting no change between like cases. HSE06's isotropic hyperfine couplings were a median of 22% from 9 measured ones. That missed our marks, but beat predicting no change between like cases."], "members": [{"member": "Cu in place of In, 0.6 Å into the amorphous In₃GaZn₂O₈ from interface 2, amorphous In₃GaZn₂O₈ over amorphous HfO₂ (at In39, which was bonded to six O)", "note": "In r²SCAN the search found a lower electronic state for charge −2, whose energy is given without a relaxation of its own. In HSE06 these atoms have left their sites in the clean stack, by up to 2.3 Å: in charge +2 and +1, O70. The energies and levels of such a charge include that rearrangement. In HSE06's charge +2 and +1 the stack's own anions have bonded to each other (O70–O125), which takes two holes. A level that makes such a bond may be the stack's own, and the search reaches it beside only some defects. In HSE06's charge 0 the atoms that have moved or rebonded reach nearly or right across the cell, so that form may need its own periodic images. ", "HSE06": 1.08, "HISS": 1.87, "r²SCAN": -0.55}, {"member": "Fe in place of In, 0.7 Å into the amorphous In₃GaZn₂O₈ from interface 2, amorphous In₃GaZn₂O₈ over amorphous HfO₂ (at In39, which was bonded to six O)", "note": "In charge 0 the atoms ended in different forms in HSE06 and r²SCAN, so part of their difference is one of structure. In HSE06's charge +2 and +1 the stack has rebonded well beyond the defect, and an atom over 5 Å away has moved by over 1 Å. Its energy and levels include that rearrangement. In HSE06's charge +2 the atoms that have moved or rebonded reach nearly or right across the cell, so that form may need its own periodic images. ", "HSE06": 1.13, "HISS": 1.22, "TASK": 0.61, "r²SCAN": 0.95}, {"member": "Ge in place of In, 0.7 Å into the amorphous In₃GaZn₂O₈ from interface 2, amorphous In₃GaZn₂O₈ over amorphous HfO₂ (at In39, which was bonded to six O)", "note": "In HSE06 these two charges are never the lowest together.", "HSE06": 3.81, "HISS": 4.42, "TASK": 3.26}, {"member": "Mg in place of In, 1.1 Å into the amorphous In₃GaZn₂O₈ from interface 2, amorphous In₃GaZn₂O₈ over amorphous HfO₂ (at In39, which was bonded to six O)", "note": "In HSE06 these two charges are never the lowest together. In HSE06's charge +1 the stack's own anions have bonded to each other (O61–O125), which takes two holes. A level that makes such a bond may be the stack's own, and the search reaches it beside only some defects. In a cell of twice the area, charge +1 relaxed to other bonds, which is part of its change there. In HSE06's charge 0 the atoms that have moved or rebonded reach nearly or right across the cell, so that form may need its own periodic images. ", "HSE06": 1.76, "HISS": 2.25, "TASK": 0.42, "r²SCAN": 0.61}, {"member": "Ti in place of In, 0.9 Å into the amorphous In₃GaZn₂O₈ from interface 2, amorphous In₃GaZn₂O₈ over amorphous HfO₂ (at In39, which was bonded to six O)", "HSE06": 3.16, "HISS": 3.31, "TASK": 2.6}]}, {"quantity": "the level 0/−1, in eV over the valence edge of amorphous In₃GaZn₂O₈", "methods_and_checks": ["Plane-wave PAW DFT, with waves that fade out about a cutoff of 510 eV and end at 561, the one k-point (¼, ¼, ¼) and 0.01 eV of Gaussian smearing. The meta-GGA r²SCAN and the screened hybrid HSE06 each relaxed all the atoms, at a fixed lattice. Each cell is a periodic stack of 200 to 350 atoms or so, and a charge's images are corrected for in a model of layered dielectrics. Each charge has the lowest form that a search found near that site with the charge kept at the defect. Where a level lies outside the stack's gap, one of its charges is only metastable, and may lie several eV over a form that gives its carrier to the bands. A layer's band edges are calculated apart, in the same functional on a k-mesh, and lined up by the potential at its inner atoms. They are the bulk material's, and lack a thin layer's confinement, though a monolayer's are those of the lone sheet. A crystal's have r²SCAN's shift from spin–orbit coupling, which nothing else has, and a glass's lie in the tails of its bands. Against 10 measured levels of dangling bonds at Si and SiC under SiO₂, HSE06 was 0.58 eV off on average (28% of the gap). That failed our check, as it did no better between like cases than predicting no change. On Si its +1/0 levels were on average 0.31 eV too low (28%), and its 0/−1 levels 0.13 eV too high (12%). On SiC those of a C adatom over a second-layer C, which may not be the measured centre, were 2.01 eV too high (62%). Against 46 measured levels of main-group defects in bulk crystals, placed in the middle of such stacks' channels, HSE06 gave a value for 43, and was 0.13 eV off on average (7% of the gap). That missed our marks, but beat predicting no change between like cases. Against 24 measured levels of transition metals placed likewise, HSE06 was 0.18 eV off on average (13% of the gap). That passed our check. Against 9 measured levels in insulators, which are less surely assigned, HSE06 gave a value for 7, and was 0.54 eV off on average (8% of the insulator's calculated gap), mostly too low. That missed our marks, but beat predicting no change between like cases. Against 36 measured valence offsets at insulators, HSE06 was 0.73 eV off on average (36% of their size), mostly too low. That missed our marks, but beat predicting no change between like cases. HSE06's isotropic hyperfine couplings were a median of 22% from 9 measured ones. That missed our marks, but beat predicting no change between like cases."], "members": [{"member": "Cu in place of In, 0.6 Å into the amorphous In₃GaZn₂O₈ from interface 2, amorphous In₃GaZn₂O₈ over amorphous HfO₂ (at In39, which was bonded to six O)", "note": "In r²SCAN the search found a lower electronic state for charge −2, whose energy is given without a relaxation of its own. In HSE06 these atoms have left their sites in the clean stack, by up to 2.3 Å: in charge +2 and +1, O70. The energies and levels of such a charge include that rearrangement. In HSE06's charge +2 and +1 the stack's own anions have bonded to each other (O70–O125), which takes two holes. A level that makes such a bond may be the stack's own, and the search reaches it beside only some defects. In HSE06's charge 0 the atoms that have moved or rebonded reach nearly or right across the cell, so that form may need its own periodic images. ", "HSE06": 1.14, "HISS": 1.28, "TASK": 0.86, "r²SCAN": 0.89}, {"member": "Fe in place of In, 0.7 Å into the amorphous In₃GaZn₂O₈ from interface 2, amorphous In₃GaZn₂O₈ over amorphous HfO₂ (at In39, which was bonded to six O)", "note": "In charge 0 the atoms ended in different forms in HSE06 and r²SCAN, so part of their difference is one of structure. In HSE06's charge +2 and +1 the stack has rebonded well beyond the defect, and an atom over 5 Å away has moved by over 1 Å. Its energy and levels include that rearrangement. In HSE06's charge +2 the atoms that have moved or rebonded reach nearly or right across the cell, so that form may need its own periodic images. ", "HSE06": 2.72, "HISS": 2.96, "TASK": 2.37, "r²SCAN": 2.14}, {"member": "Ge in place of In, 0.7 Å into the amorphous In₃GaZn₂O₈ from interface 2, amorphous In₃GaZn₂O₈ over amorphous HfO₂ (at In39, which was bonded to six O)", "note": "In HSE06 these two charges are never the lowest together.", "HSE06": 2.75, "HISS": 3.33, "TASK": 2.15}, {"member": "Mg in place of In, 1.1 Å into the amorphous In₃GaZn₂O₈ from interface 2, amorphous In₃GaZn₂O₈ over amorphous HfO₂ (at In39, which was bonded to six O)", "note": "In HSE06 these two charges are never the lowest together. In HSE06's charge +1 the stack's own anions have bonded to each other (O61–O125), which takes two holes. A level that makes such a bond may be the stack's own, and the search reaches it beside only some defects. In a cell of twice the area, charge +1 relaxed to other bonds, which is part of its change there. In HSE06's charge 0 the atoms that have moved or rebonded reach nearly or right across the cell, so that form may need its own periodic images. ", "HSE06": 1.01, "HISS": 1.54, "TASK": -0.07, "r²SCAN": 0.22}], "agreement": {"margin": 0.05, "HISS against HSE06": {"on_each_member's_sign": {"agree": 4, "disagree": 0}, "on_each_pair's_order": {"agree": 4, "disagree": 1, "too_close_to_tell": 1}, "mean_difference": 0.372, "mean_absolute_difference_as_percent_of_the_mean_size": 19.6, "mean_absolute_difference_in_changes_between_members_as_percent_of_their_mean_size": 23.7}, "TASK against HSE06": {"on_each_member's_sign": {"agree": 3, "disagree": 1}, "on_each_pair's_order": {"agree": 5, "disagree": 0, "too_close_to_tell": 1}, "mean_difference": -0.578, "mean_absolute_difference_as_percent_of_the_mean_size": 30.3, "mean_absolute_difference_in_changes_between_members_as_percent_of_their_mean_size": 39.0}, "r²SCAN against HSE06": {"on_each_member's_sign": {"agree": 3, "disagree": 0}, "on_each_pair's_order": {"agree": 3, "disagree": 0}, "mean_difference": -0.54, "mean_absolute_difference_as_percent_of_the_mean_size": 33.3, "mean_absolute_difference_in_changes_between_members_as_percent_of_their_mean_size": 31.6}}}, {"quantity": "the formation energy of charge +2, in eV, with atoms exchanged with their elements and the Fermi level at the valence edge of amorphous In₃GaZn₂O₈", "methods_and_checks": ["Plane-wave PAW DFT, with waves that fade out about a cutoff of 510 eV and end at 561, the one k-point (¼, ¼, ¼) and 0.01 eV of Gaussian smearing. The meta-GGA r²SCAN and the screened hybrid HSE06 each relaxed all the atoms, at a fixed lattice. Each cell is a periodic stack of 200 to 350 atoms or so, and a charge's images are corrected for in a model of layered dielectrics. Each charge has the lowest form that a search found near that site with the charge kept at the defect. Where a level lies outside the stack's gap, one of its charges is only metastable, and may lie several eV over a form that gives its carrier to the bands. A layer's band edges are calculated apart, in the same functional on a k-mesh, and lined up by the potential at its inner atoms. They are the bulk material's, and lack a thin layer's confinement, though a monolayer's are those of the lone sheet. A crystal's have r²SCAN's shift from spin–orbit coupling, which nothing else has, and a glass's lie in the tails of its bands. Against 10 measured levels of dangling bonds at Si and SiC under SiO₂, HSE06 was 0.58 eV off on average (28% of the gap). That failed our check, as it did no better between like cases than predicting no change. On Si its +1/0 levels were on average 0.31 eV too low (28%), and its 0/−1 levels 0.13 eV too high (12%). On SiC those of a C adatom over a second-layer C, which may not be the measured centre, were 2.01 eV too high (62%). Against 46 measured levels of main-group defects in bulk crystals, placed in the middle of such stacks' channels, HSE06 gave a value for 43, and was 0.13 eV off on average (7% of the gap). That missed our marks, but beat predicting no change between like cases. Against 24 measured levels of transition metals placed likewise, HSE06 was 0.18 eV off on average (13% of the gap). That passed our check. Against 9 measured levels in insulators, which are less surely assigned, HSE06 gave a value for 7, and was 0.54 eV off on average (8% of the insulator's calculated gap), mostly too low. That missed our marks, but beat predicting no change between like cases. Against 36 measured valence offsets at insulators, HSE06 was 0.73 eV off on average (36% of their size), mostly too low. That missed our marks, but beat predicting no change between like cases. HSE06's isotropic hyperfine couplings were a median of 22% from 9 measured ones. That missed our marks, but beat predicting no change between like cases."], "members": [{"member": "Cu in place of In, 0.6 Å into the amorphous In₃GaZn₂O₈ from interface 2, amorphous In₃GaZn₂O₈ over amorphous HfO₂ (at In39, which was bonded to six O)", "note": "In r²SCAN the search found a lower electronic state for charge −2, whose energy is given without a relaxation of its own. In HSE06 these atoms have left their sites in the clean stack, by up to 2.3 Å: in charge +2 and +1, O70. The energies and levels of such a charge include that rearrangement. In HSE06's charge +2 and +1 the stack's own anions have bonded to each other (O70–O125), which takes two holes. A level that makes such a bond may be the stack's own, and the search reaches it beside only some defects. In HSE06's charge 0 the atoms that have moved or rebonded reach nearly or right across the cell, so that form may need its own periodic images. ", "HSE06": 1.61, "HISS": 0.9, "r²SCAN": 3.85}, {"member": "Fe in place of In, 0.7 Å into the amorphous In₃GaZn₂O₈ from interface 2, amorphous In₃GaZn₂O₈ over amorphous HfO₂ (at In39, which was bonded to six O)", "note": "In charge 0 the atoms ended in different forms in HSE06 and r²SCAN, so part of their difference is one of structure. In HSE06's charge +2 and +1 the stack has rebonded well beyond the defect, and an atom over 5 Å away has moved by over 1 Å. Its energy and levels include that rearrangement. In HSE06's charge +2 the atoms that have moved or rebonded reach nearly or right across the cell, so that form may need its own periodic images. ", "HSE06": -1.18, "HISS": -1.49, "r²SCAN": 0.07}, {"member": "W in place of In, 0.7 Å into the amorphous In₃GaZn₂O₈ from interface 2, amorphous In₃GaZn₂O₈ over amorphous HfO₂ (at In39, which was bonded to six O)", "note": "In HSE06's charge +3 the stack has rebonded well beyond the defect, and an atom over 5 Å away has moved by over 1 Å. Its energy and levels include that rearrangement. A cell of twice the area moves HSE06's energy of charge +2 by -0.31 eV, so the values aren't converged to better than that. In a cell of twice the area, charge +2 relaxed to other bonds, which is part of its change there.", "HSE06": -5.14, "HISS": -6.28, "r²SCAN": -3.22}], "agreement": {"margin": 0.05, "all methods": {"on_each_member's_sign": {"agree": 2, "disagree": 1}, "on_each_pair's_order": {"agree": 3, "disagree": 0}}, "HISS against HSE06": {"on_each_member's_sign": {"agree": 3, "disagree": 0}, "on_each_pair's_order": {"agree": 3, "disagree": 0}, "mean_difference": -0.72, "mean_absolute_difference_as_percent_of_the_mean_size": 27.2, "mean_absolute_difference_in_changes_between_members_as_percent_of_their_mean_size": 12.3}, "r²SCAN against HSE06": {"on_each_member's_sign": {"agree": 2, "disagree": 1}, "on_each_pair's_order": {"agree": 3, "disagree": 0}, "mean_difference": 1.8, "mean_absolute_difference_as_percent_of_the_mean_size": 68.2, "mean_absolute_difference_in_changes_between_members_as_percent_of_their_mean_size": 14.7}}}, {"quantity": "the formation energy of charge +1, in eV, with atoms exchanged with their elements and the Fermi level at the valence edge of amorphous In₃GaZn₂O₈", "methods_and_checks": ["Plane-wave PAW DFT, with waves that fade out about a cutoff of 510 eV and end at 561, the one k-point (¼, ¼, ¼) and 0.01 eV of Gaussian smearing. The meta-GGA r²SCAN and the screened hybrid HSE06 each relaxed all the atoms, at a fixed lattice. Each cell is a periodic stack of 200 to 350 atoms or so, and a charge's images are corrected for in a model of layered dielectrics. Each charge has the lowest form that a search found near that site with the charge kept at the defect. Where a level lies outside the stack's gap, one of its charges is only metastable, and may lie several eV over a form that gives its carrier to the bands. A layer's band edges are calculated apart, in the same functional on a k-mesh, and lined up by the potential at its inner atoms. They are the bulk material's, and lack a thin layer's confinement, though a monolayer's are those of the lone sheet. A crystal's have r²SCAN's shift from spin–orbit coupling, which nothing else has, and a glass's lie in the tails of its bands. Against 10 measured levels of dangling bonds at Si and SiC under SiO₂, HSE06 was 0.58 eV off on average (28% of the gap). That failed our check, as it did no better between like cases than predicting no change. On Si its +1/0 levels were on average 0.31 eV too low (28%), and its 0/−1 levels 0.13 eV too high (12%). On SiC those of a C adatom over a second-layer C, which may not be the measured centre, were 2.01 eV too high (62%). Against 46 measured levels of main-group defects in bulk crystals, placed in the middle of such stacks' channels, HSE06 gave a value for 43, and was 0.13 eV off on average (7% of the gap). That missed our marks, but beat predicting no change between like cases. Against 24 measured levels of transition metals placed likewise, HSE06 was 0.18 eV off on average (13% of the gap). That passed our check. Against 9 measured levels in insulators, which are less surely assigned, HSE06 gave a value for 7, and was 0.54 eV off on average (8% of the insulator's calculated gap), mostly too low. That missed our marks, but beat predicting no change between like cases. Against 36 measured valence offsets at insulators, HSE06 was 0.73 eV off on average (36% of their size), mostly too low. That missed our marks, but beat predicting no change between like cases. HSE06's isotropic hyperfine couplings were a median of 22% from 9 measured ones. That missed our marks, but beat predicting no change between like cases."], "members": [{"member": "Cu in place of In, 0.6 Å into the amorphous In₃GaZn₂O₈ from interface 2, amorphous In₃GaZn₂O₈ over amorphous HfO₂ (at In39, which was bonded to six O)", "note": "In r²SCAN the search found a lower electronic state for charge −2, whose energy is given without a relaxation of its own. In HSE06 these atoms have left their sites in the clean stack, by up to 2.3 Å: in charge +2 and +1, O70. The energies and levels of such a charge include that rearrangement. In HSE06's charge +2 and +1 the stack's own anions have bonded to each other (O70–O125), which takes two holes. A level that makes such a bond may be the stack's own, and the search reaches it beside only some defects. In HSE06's charge 0 the atoms that have moved or rebonded reach nearly or right across the cell, so that form may need its own periodic images. ", "HSE06": 2.66, "HISS": 2.41, "r²SCAN": 4.23}, {"member": "Fe in place of In, 0.7 Å into the amorphous In₃GaZn₂O₈ from interface 2, amorphous In₃GaZn₂O₈ over amorphous HfO₂ (at In39, which was bonded to six O)", "note": "In charge 0 the atoms ended in different forms in HSE06 and r²SCAN, so part of their difference is one of structure. In HSE06's charge +2 and +1 the stack has rebonded well beyond the defect, and an atom over 5 Å away has moved by over 1 Å. Its energy and levels include that rearrangement. In HSE06's charge +2 the atoms that have moved or rebonded reach nearly or right across the cell, so that form may need its own periodic images. ", "HSE06": -1.02, "HISS": -1.24, "r²SCAN": 0.05}, {"member": "Ge in place of In, 0.7 Å into the amorphous In₃GaZn₂O₈ from interface 2, amorphous In₃GaZn₂O₈ over amorphous HfO₂ (at In39, which was bonded to six O)", "HSE06": -2.07, "HISS": -2.44, "r²SCAN": -0.81}, {"member": "Hf in place of In, 0.8 Å into the amorphous In₃GaZn₂O₈ from interface 2, amorphous In₃GaZn₂O₈ over amorphous HfO₂ (at In39, which was bonded to six O)", "HSE06": -8.0, "HISS": -8.69, "r²SCAN": -6.99}, {"member": "Mg in place of In, 1.1 Å into the amorphous In₃GaZn₂O₈ from interface 2, amorphous In₃GaZn₂O₈ over amorphous HfO₂ (at In39, which was bonded to six O)", "note": "In HSE06's charge +1 the stack's own anions have bonded to each other (O61–O125), which takes two holes. A level that makes such a bond may be the stack's own, and the search reaches it beside only some defects. In a cell of twice the area, charge +1 relaxed to other bonds, which is part of its change there. In HSE06's charge 0 the atoms that have moved or rebonded reach nearly or right across the cell, so that form may need its own periodic images. ", "HSE06": -2.32, "HISS": -2.81, "r²SCAN": -1.11}, {"member": "Si in place of In, 0.4 Å into the amorphous In₃GaZn₂O₈ from interface 2, amorphous In₃GaZn₂O₈ over amorphous HfO₂ (at In39, which was bonded to six O)", "note": "In HSE06's charge +1 the stack has rebonded well beyond the defect, and an atom over 5 Å away has moved by over 1 Å. Its energy and levels include that rearrangement. In HSE06's charge +1 the atoms that have moved or rebonded reach nearly or right across the cell, so that form may need its own periodic images. ", "HSE06": -5.38, "HISS": -6.01, "r²SCAN": -4.09}, {"member": "Sn in place of In, 0.9 Å into the amorphous In₃GaZn₂O₈ from interface 2, amorphous In₃GaZn₂O₈ over amorphous HfO₂ (at In39, which was bonded to six O)", "HSE06": -2.1, "HISS": -2.5, "r²SCAN": -1.15}, {"member": "Ti in place of In, 0.9 Å into the amorphous In₃GaZn₂O₈ from interface 2, amorphous In₃GaZn₂O₈ over amorphous HfO₂ (at In39, which was bonded to six O)", "HSE06": -6.62, "HISS": -7.31, "r²SCAN": -5.41}, {"member": "W in place of In, 0.7 Å into the amorphous In₃GaZn₂O₈ from interface 2, amorphous In₃GaZn₂O₈ over amorphous HfO₂ (at In39, which was bonded to six O)", "note": "In HSE06's charge +3 the stack has rebonded well beyond the defect, and an atom over 5 Å away has moved by over 1 Å. Its energy and levels include that rearrangement. A cell of twice the area moves HSE06's energy of charge +2 by -0.31 eV, so the values aren't converged to better than that. In a cell of twice the area, charge +2 relaxed to other bonds, which is part of its change there.", "HSE06": -2.78, "HISS": -3.05, "r²SCAN": -1.81}], "agreement": {"margin": 0.05, "all methods": {"on_each_member's_sign": {"agree": 8, "disagree": 0, "too_close_to_tell": 1}, "on_each_pair's_order": {"agree": 34, "disagree": 0, "too_close_to_tell": 2}}, "HISS against HSE06": {"on_each_member's_sign": {"agree": 9, "disagree": 0}, "on_each_pair's_order": {"agree": 35, "disagree": 0, "too_close_to_tell": 1}, "mean_difference": -0.446, "mean_absolute_difference_as_percent_of_the_mean_size": 12.2, "mean_absolute_difference_in_changes_between_members_as_percent_of_their_mean_size": 6.1}, "r²SCAN against HSE06": {"on_each_member's_sign": {"agree": 8, "disagree": 0, "too_close_to_tell": 1}, "on_each_pair's_order": {"agree": 34, "disagree": 0, "too_close_to_tell": 2}, "mean_difference": 1.17, "mean_absolute_difference_as_percent_of_the_mean_size": 32.0, "mean_absolute_difference_in_changes_between_members_as_percent_of_their_mean_size": 6.1}}}, {"quantity": "the formation energy of charge −1, in eV, with atoms exchanged with their elements and the Fermi level at the valence edge of amorphous In₃GaZn₂O₈", "methods_and_checks": ["Plane-wave PAW DFT, with waves that fade out about a cutoff of 510 eV and end at 561, the one k-point (¼, ¼, ¼) and 0.01 eV of Gaussian smearing. The meta-GGA r²SCAN and the screened hybrid HSE06 each relaxed all the atoms, at a fixed lattice. Each cell is a periodic stack of 200 to 350 atoms or so, and a charge's images are corrected for in a model of layered dielectrics. Each charge has the lowest form that a search found near that site with the charge kept at the defect. Where a level lies outside the stack's gap, one of its charges is only metastable, and may lie several eV over a form that gives its carrier to the bands. A layer's band edges are calculated apart, in the same functional on a k-mesh, and lined up by the potential at its inner atoms. They are the bulk material's, and lack a thin layer's confinement, though a monolayer's are those of the lone sheet. A crystal's have r²SCAN's shift from spin–orbit coupling, which nothing else has, and a glass's lie in the tails of its bands. Against 10 measured levels of dangling bonds at Si and SiC under SiO₂, HSE06 was 0.58 eV off on average (28% of the gap). That failed our check, as it did no better between like cases than predicting no change. On Si its +1/0 levels were on average 0.31 eV too low (28%), and its 0/−1 levels 0.13 eV too high (12%). On SiC those of a C adatom over a second-layer C, which may not be the measured centre, were 2.01 eV too high (62%). Against 46 measured levels of main-group defects in bulk crystals, placed in the middle of such stacks' channels, HSE06 gave a value for 43, and was 0.13 eV off on average (7% of the gap). That missed our marks, but beat predicting no change between like cases. Against 24 measured levels of transition metals placed likewise, HSE06 was 0.18 eV off on average (13% of the gap). That passed our check. Against 9 measured levels in insulators, which are less surely assigned, HSE06 gave a value for 7, and was 0.54 eV off on average (8% of the insulator's calculated gap), mostly too low. That missed our marks, but beat predicting no change between like cases. Against 36 measured valence offsets at insulators, HSE06 was 0.73 eV off on average (36% of their size), mostly too low. That missed our marks, but beat predicting no change between like cases. HSE06's isotropic hyperfine couplings were a median of 22% from 9 measured ones. That missed our marks, but beat predicting no change between like cases."], "members": [{"member": "Cu in place of In, 0.6 Å into the amorphous In₃GaZn₂O₈ from interface 2, amorphous In₃GaZn₂O₈ over amorphous HfO₂ (at In39, which was bonded to six O)", "note": "In r²SCAN the search found a lower electronic state for charge −2, whose energy is given without a relaxation of its own. In HSE06 these atoms have left their sites in the clean stack, by up to 2.3 Å: in charge +2 and +1, O70. The energies and levels of such a charge include that rearrangement. In HSE06's charge +2 and +1 the stack's own anions have bonded to each other (O70–O125), which takes two holes. A level that makes such a bond may be the stack's own, and the search reaches it beside only some defects. In HSE06's charge 0 the atoms that have moved or rebonded reach nearly or right across the cell, so that form may need its own periodic images. ", "HSE06": 4.88, "HISS": 5.56, "r²SCAN": 4.57}, {"member": "Fe in place of In, 0.7 Å into the amorphous In₃GaZn₂O₈ from interface 2, amorphous In₃GaZn₂O₈ over amorphous HfO₂ (at In39, which was bonded to six O)", "note": "In charge 0 the atoms ended in different forms in HSE06 and r²SCAN, so part of their difference is one of structure. In HSE06's charge +2 and +1 the stack has rebonded well beyond the defect, and an atom over 5 Å away has moved by over 1 Å. Its energy and levels include that rearrangement. In HSE06's charge +2 the atoms that have moved or rebonded reach nearly or right across the cell, so that form may need its own periodic images. ", "HSE06": 2.83, "HISS": 2.93, "r²SCAN": 3.13}, {"member": "Ge in place of In, 0.7 Å into the amorphous In₃GaZn₂O₈ from interface 2, amorphous In₃GaZn₂O₈ over amorphous HfO₂ (at In39, which was bonded to six O)", "HSE06": 4.49, "HISS": 5.31, "r²SCAN": 3.92}, {"member": "Mg in place of In, 1.1 Å into the amorphous In₃GaZn₂O₈ from interface 2, amorphous In₃GaZn₂O₈ over amorphous HfO₂ (at In39, which was bonded to six O)", "note": "In HSE06's charge +1 the stack's own anions have bonded to each other (O61–O125), which takes two holes. A level that makes such a bond may be the stack's own, and the search reaches it beside only some defects. In a cell of twice the area, charge +1 relaxed to other bonds, which is part of its change there. In HSE06's charge 0 the atoms that have moved or rebonded reach nearly or right across the cell, so that form may need its own periodic images. ", "HSE06": 0.45, "HISS": 0.98, "r²SCAN": -0.28}], "agreement": {"margin": 0.05, "all methods": {"on_each_member's_sign": {"agree": 3, "disagree": 1}, "on_each_pair's_order": {"agree": 6, "disagree": 0}}, "HISS against HSE06": {"on_each_member's_sign": {"agree": 4, "disagree": 0}, "on_each_pair's_order": {"agree": 6, "disagree": 0}, "mean_difference": 0.532, "mean_absolute_difference_as_percent_of_the_mean_size": 16.8, "mean_absolute_difference_in_changes_between_members_as_percent_of_their_mean_size": 15.5}, "r²SCAN against HSE06": {"on_each_member's_sign": {"agree": 3, "disagree": 1}, "on_each_pair's_order": {"agree": 6, "disagree": 0}, "mean_difference": -0.328, "mean_absolute_difference_as_percent_of_the_mean_size": 15.1, "mean_absolute_difference_in_changes_between_members_as_percent_of_their_mean_size": 22.4}}}, {"quantity": "the level +1/−1, in eV over the valence edge of amorphous In₃GaZn₂O₈", "methods_and_checks": ["Plane-wave PAW DFT, with waves that fade out about a cutoff of 510 eV and end at 561, the one k-point (¼, ¼, ¼) and 0.01 eV of Gaussian smearing. The meta-GGA r²SCAN and the screened hybrid HSE06 each relaxed all the atoms, at a fixed lattice. Each cell is a periodic stack of 200 to 350 atoms or so, and a charge's images are corrected for in a model of layered dielectrics. Each charge has the lowest form that a search found near that site with the charge kept at the defect. Where a level lies outside the stack's gap, one of its charges is only metastable, and may lie several eV over a form that gives its carrier to the bands. A layer's band edges are calculated apart, in the same functional on a k-mesh, and lined up by the potential at its inner atoms. They are the bulk material's, and lack a thin layer's confinement, though a monolayer's are those of the lone sheet. A crystal's have r²SCAN's shift from spin–orbit coupling, which nothing else has, and a glass's lie in the tails of its bands. Against 10 measured levels of dangling bonds at Si and SiC under SiO₂, HSE06 was 0.58 eV off on average (28% of the gap). That failed our check, as it did no better between like cases than predicting no change. On Si its +1/0 levels were on average 0.31 eV too low (28%), and its 0/−1 levels 0.13 eV too high (12%). On SiC those of a C adatom over a second-layer C, which may not be the measured centre, were 2.01 eV too high (62%). Against 46 measured levels of main-group defects in bulk crystals, placed in the middle of such stacks' channels, HSE06 gave a value for 43, and was 0.13 eV off on average (7% of the gap). That missed our marks, but beat predicting no change between like cases. Against 24 measured levels of transition metals placed likewise, HSE06 was 0.18 eV off on average (13% of the gap). That passed our check. Against 9 measured levels in insulators, which are less surely assigned, HSE06 gave a value for 7, and was 0.54 eV off on average (8% of the insulator's calculated gap), mostly too low. That missed our marks, but beat predicting no change between like cases. Against 36 measured valence offsets at insulators, HSE06 was 0.73 eV off on average (36% of their size), mostly too low. That missed our marks, but beat predicting no change between like cases. HSE06's isotropic hyperfine couplings were a median of 22% from 9 measured ones. That missed our marks, but beat predicting no change between like cases."], "members": [{"member": "Ge in place of In, 0.7 Å into the amorphous In₃GaZn₂O₈ from interface 2, amorphous In₃GaZn₂O₈ over amorphous HfO₂ (at In39, which was bonded to six O)", "HSE06": 3.28, "HISS": 3.88, "TASK": 2.7, "r²SCAN": 2.37}, {"member": "Mg in place of In, 1.1 Å into the amorphous In₃GaZn₂O₈ from interface 2, amorphous In₃GaZn₂O₈ over amorphous HfO₂ (at In39, which was bonded to six O)", "note": "In HSE06's charge +1 the stack's own anions have bonded to each other (O61–O125), which takes two holes. A level that makes such a bond may be the stack's own, and the search reaches it beside only some defects. In a cell of twice the area, charge +1 relaxed to other bonds, which is part of its change there. In HSE06's charge 0 the atoms that have moved or rebonded reach nearly or right across the cell, so that form may need its own periodic images. ", "HSE06": 1.39, "HISS": 1.9, "TASK": 0.17, "r²SCAN": 0.42}], "agreement": {"margin": 0.05, "HISS against HSE06": {"on_each_member's_sign": {"agree": 2, "disagree": 0}, "on_each_pair's_order": {"agree": 1, "disagree": 0}, "mean_difference": 0.555, "mean_absolute_difference_as_percent_of_the_mean_size": 23.8, "mean_absolute_difference_in_changes_between_members_as_percent_of_their_mean_size": 4.8}, "TASK against HSE06": {"on_each_member's_sign": {"agree": 2, "disagree": 0}, "on_each_pair's_order": {"agree": 1, "disagree": 0}, "mean_difference": -0.9, "mean_absolute_difference_as_percent_of_the_mean_size": 38.5, "mean_absolute_difference_in_changes_between_members_as_percent_of_their_mean_size": 33.9}, "r²SCAN against HSE06": {"on_each_member's_sign": {"agree": 2, "disagree": 0}, "on_each_pair's_order": {"agree": 1, "disagree": 0}, "mean_difference": -0.94, "mean_absolute_difference_as_percent_of_the_mean_size": 40.3, "mean_absolute_difference_in_changes_between_members_as_percent_of_their_mean_size": 3.2}}}]}